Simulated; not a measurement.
{"formula": "Mg3ZnO4", "space_group": "P-43m", "property": "point defect", "of": {"defect": "O vacancy"}, "method": {"name": "DD-RSH-CAM supercell at one k-point, with the atoms held where r²SCAN left them after a search in PBEsol, and corrected for its size", "program": "VASP 6.6.1, with our DFT code for the band gap and the permittivities, and pydefect 0.10.1 for the correction", "known_error": "Seven anion vacancies' levels were 0.2 eV from measured ones on average."}, "notes": ["Charges from +2 to 0 were calculated, in a supercell of 72 atoms whose images lie 10.2 Å apart. There, at one mean-value k-point, away from Γ, VASP relaxed six defect structures with PBEsol, and then, with r²SCAN, the best at each charge that the defect held. A relaxation stops, often at its first step in the second functional, once it is predicted to gain under 4 meV more in the first or 8 meV in the second, and that gain is counted. One that runs out of steps may have up to 50 meV left. The size correction (after Kumagai and Oba) uses a static permittivity of 6.3.", "In our tests on nine oxides of Zn, Cd or main-group metals, DD-RSH-CAM's gap was always wider than the measured one, by 0.7 eV on average. So this gap may be too wide, and levels may lie nearer one edge or both than is given.", "The remaining notes are on the crystal's structure and ground state.", "The gap in r²SCAN is typically 20 to 30% too narrow, by our tests."], "caution": "Some of these results are doubtful; see the notes after them.", "values": {"host_band_gap_eV": 6.49, "stable_charges": [2, 1, 0], "further_charges_may_be_stable": true, "transition_levels": [{"charges": "+2/+1", "above_valence_band_eV": 3.54, "below_conduction_band_eV": 2.94}, {"charges": "+1/0", "above_valence_band_eV": 4.27, "below_conduction_band_eV": 2.22}]}, "structure": {"cell": {"a": 4.557}, "sites": [["Mg", "3c", 0, 0.5, 0.5], ["Zn", "1a", 0, 0, 0], ["O", "4e", 0.2518, 0.2518, 0.2518]], "relaxed_in": "r²SCAN", "starting_structure": "a calculated one from the Alexandria database"}, "ground_state": {"method": "r²SCAN", "program": "our DFT code", "energy_above_hull_meV_per_atom": 107, "magnetic_order": "none"}, "notes_on_the_results": {"notes": ["VASP then ran DD-RSH-CAM on three of the defect's structures and on the perfect cell, with the atoms held. Those are the states that were stable in r²SCAN or might become so, and the hybrid hasn't tested any other charge. The valence-band top is the perfect cell's highest level, moved by r²SCAN's step from its k-point to the true top, and the gap of 6.5 eV is DD-RSH-CAM's by our DFT code. DD-RSH-CAM's share of exact exchange falls from 100% at short range to 32% at long range, which is the inverse of the crystal's electronic permittivity, and is half way between at 0.4 Å.", "As the Fermi level rises through the gap, the defect's charge goes from +2 to +1, then 0. (+2/+1) lies 3.54 eV above the valence-band top and 2.94 eV below the conduction-band bottom. (+1/0) lies 4.27 eV above the valence-band top and 2.22 eV below the conduction-band bottom. No negative state was found to be stable in the gap.", "Counting from the valence-band top, the study from r²SCAN's energies, in HSE06's gap of 4.5 eV, has (+2/+1) at 2.06 eV; (+1/0) at 2.71 eV. That puts (+2/+1) 2.39 eV and (+1/0) 1.74 eV below HSE06's conduction-band bottom.", "At a charge of +2, its 3 nearest Mg (at first 1.97 Å away) move about 0.4 Å outwards, and its nearest Zn (at first 1.99 Å away) moves about 0.45 Å outwards. At a charge of +1, with one unpaired electron and 38% of the atoms' spin on one Zn and three O, its 3 nearest Mg (at first 1.97 Å away) move about 0.15 Å outwards, and its nearest Zn (at first 1.99 Å away) moves about 0.15 Å outwards. At a charge of 0, its 3 nearest Mg (at first 1.97 Å away) move by under 0.05 Å on average, and its nearest Zn (at first 1.99 Å away) moves about 0.25 Å inwards.", "No run was made at a negative charge, since the search stops where PBEsol shows no level of the defect's own for more electrons, so such a state isn't ruled out.", "The remaining notes are on the crystal's structure and ground state.", "Another structure of this formula, one from the Materials Project in space group Pm-3m, lies 85 meV per atom below the crystal."]}, "run_times": {"this_property": ["Our DFT code, r²SCAN DFPT permittivity and Born charges with their ground state (8 atoms, 5×5×5 k-mesh, further k-points of its own for the field's response): 13 s on 4 vCPUs (AMD EPYC).", "Our DFT code, RPA@r²SCAN dielectric matrix at one q-point with its ground state (8 atoms, 4 k-points, 850 empty bands, 150 eV screening cutoff): 11 s on 4 vCPUs (AMD EPYC).", "Our DFT code, DD-RSH-CAM single point (8 atoms, 54 k-points): 9 s on 16 vCPUs (AMD EPYC).", "Our DFT code, DD-RSH-CAM's screened stand-in single point with band energies (8 atoms, 54 k-points, bands at 1 k-point): 12 s on 16 vCPUs (AMD EPYC).", "Our DFT code, r²SCAN single point (8 atoms, 5×5×5 k-mesh): 5 s on 4 vCPUs (AMD EPYC).", "Our DFT code, HSE06 single point with band energies (8 atoms, 54 k-points, bands at 1 k-point): 9 s on 16 vCPUs (AMD EPYC).", "Our DFT code, r²SCAN single point with band energies (8 atoms, 256 k-points, bands at 4 k-points): 7 s on 4 vCPUs (AMD EPYC).", "Our DFT code, r²SCAN DFPT Γ-point phonons, permittivity and Born charges with their ground state (8 atoms, 5×5×5 k-mesh, further k-points of its own for the field's response): 24 s on 4 vCPUs (AMD EPYC).", "pydefect, finite-size charge corrections, 8 runs: 2 to 3 s each on 4 vCPUs (AMD EPYC), summing to 21 s.", "Its runs, timed or not, include those on the perfect crystal, and the semilocal search for the defect's structures."]}}